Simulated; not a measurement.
{"material": "amorphous Al₆₃Sc₂₃Si₁₄ oxynitride with 50% N", "nominal_atomic_percent": {"Al": 27.93, "N": 27.84, "O": 27.84, "Sc": 10.2, "Si": 6.21}, "how_its_cells_were_made": "The learned potential PET-MAD-S 1.6 cooled 6 melts of about 97 atoms (starting temperature 3400 to 3800 K) at 74 to 84 K/ps, with its pressure corrected to DFT's, to 45% of their starting temperature, and then to 300 K in a few ps. VASP, in r²SCAN+rVV10 without spin, then relaxed each glass's atoms and volume at 0 K. Springs kept the hot anions from pairing. So fast a quench leaves more disorder than a real glass has, and the composition may really crystallise or unmix.", "cell": "Number 3 of 6. One cell's values scatter about the glass's.", "atoms_in_the_cell": {"Al": 27, "N": 27, "O": 27, "Sc": 10, "Si": 6}, "structure": {"method": "A learned potential's quench, last relaxed in r²SCAN+rVV10 by our DFT code.", "cubic_cell_side_angstrom": 10.324, "positions_angstrom": {"Al": [[3.09, 3.58, 7.79], [7.41, 0.66, 6.48], [2.03, 4.9, 10.25], [5.3, 2.52, 5.81], [0.81, 2.5, 9.61], [6.63, 2.15, 1.33], [5.94, 4.33, 3.43], [2.74, 9.0, 7.57], [5.43, 8.5, 6.97], [9.87, 9.59, 3.23], [6.38, 7.07, 4.12], [8.71, 2.62, 3.44], [8.4, 1.93, 8.77], [3.64, 2.0, 0.28], [0.62, 8.11, 5.86], [1.82, 4.7, 5.17], [0.72, 4.64, 2.82], [3.37, 2.69, 3.28], [7.79, 6.36, 8.85], [9.12, 0.54, 0.56], [0.5, 7.68, 8.95], [9.6, 7.64, 1.01], [9.38, 6.61, 3.91], [3.14, 0.34, 5.28], [4.54, 9.08, 10.16], [4.71, 5.51, 6.04], [3.48, 7.57, 4.84]], "N": [[1.48, 3.91, 6.77], [8.13, 2.19, 0.23], [1.28, 9.7, 2.56], [4.55, 2.42, 7.53], [10.22, 1.79, 8.14], [4.19, 5.2, 7.79], [6.37, 9.03, 0.21], [3.78, 9.48, 4.04], [2.55, 3.19, 9.56], [4.03, 8.05, 8.61], [5.19, 7.25, 5.6], [3.82, 0.42, 9.57], [8.65, 10.19, 9.15], [2.31, 8.03, 6.11], [1.73, 6.21, 8.87], [2.95, 1.63, 1.91], [7.27, 3.39, 2.58], [1.06, 9.42, 8.36], [3.92, 5.7, 0.04], [7.06, 7.9, 8.05], [4.07, 10.08, 6.81], [7.89, 6.27, 4.91], [6.63, 8.57, 3.17], [9.75, 8.31, 4.53], [8.8, 9.28, 1.6], [5.82, 4.2, 5.32], [0.51, 1.15, 0.5]], "O": [[5.69, 6.0, 2.93], [6.74, 9.4, 5.89], [9.94, 3.4, 2.32], [3.5, 8.9, 1.24], [9.22, 6.98, 9.7], [1.85, 5.13, 1.64], [9.15, 3.2, 5.05], [5.28, 2.7, 0.34], [3.27, 5.59, 4.98], [9.46, 6.25, 2.14], [7.1, 5.17, 9.98], [0.81, 8.14, 0.35], [1.78, 3.44, 3.84], [1.49, 0.85, 5.42], [10.05, 7.31, 7.19], [7.58, 2.28, 7.3], [2.82, 7.35, 3.14], [9.42, 1.0, 3.39], [6.56, 1.45, 5.15], [0.47, 5.56, 4.33], [0.05, 4.16, 9.84], [4.36, 3.97, 2.74], [9.14, 10.24, 6.61], [6.22, 0.16, 8.19], [4.0, 1.89, 4.73], [6.52, 0.57, 2.13], [8.46, 5.19, 7.67]], "Sc": [[0.32, 2.2, 6.09], [3.8, 5.86, 2.1], [1.04, 1.51, 2.46], [5.28, 4.38, 9.53], [7.8, 4.39, 5.96], [8.59, 4.2, 0.87], [8.22, 7.97, 6.15], [0.2, 5.14, 7.93], [5.77, 10.15, 4.06], [1.8, 9.89, 0.32]], "Si": [[7.05, 9.31, 1.77], [7.16, 9.3, 9.05], [3.49, 6.43, 8.83], [10.01, 0.07, 8.05], [4.57, 0.81, 8.08], [2.8, 8.98, 2.75]]}}, "density": {"method": "The volume that VASP's r²SCAN+rVV10 gave after the learned potential's quench.", "known_error": "It was 4% from the measured density (root mean square) in 45 oxide glasses and dense films.", "g_per_cm3": 3.26}, "thermal_conductivity": {"method": "Calculated by the harmonic theory of Allen and Feldman, in r²SCAN+rVV10 without spin, by our plane-wave PAW DFT code. That relaxed the cell's atoms again at its volume, to 0.003 eV/Å, and found its force constants by perturbation theory, at 500 eV and Γ. They were interpolated to 4×4×4 wavevectors, with the long-ranged forces of the Born charges. A mode's diffusivity sums its couplings to the others by the heat flux, and we gave that sum's delta function a Gaussian's standard deviation of 1.6 meV, which is four spacings of the lower half of the modes. The modes have Bose–Einstein statistics, and the structure is frozen at every temperature. Anharmonicity, the long free paths of sound waves, any electrons' heat and a film's interfaces are left out.", "known_error": "It usually reads low, and it failed its check on films. For about 55 bulk oxide glasses at room temperature, it gave a median 0.8 of the measured value, and 0.65 to 1.1 for eight in ten. About a quarter of those were measured as diffusivities, which we multiplied by our own heat capacities. For 19 oxide and nitride films the median was 0.8 too, but that range was 0.5 to 1.6, and it predicted the changes between one laboratory's films no better than assuming none. In–Zn and In–Ga–Zn oxides read 0.45 to 0.75, and no oxide of Hf or Zr could be checked. Other temperatures are nearly unchecked, and the cold values can be much lower still, as Si₃N₄'s was at 100 K.", "at_300_k_w_per_m_k": 1.36, "along_x_y_and_z_at_300_k_w_per_m_k": [1.37, 1.3, 1.41], "by_temperature_w_per_m_k": {"100 K": 0.534, "150 K": 0.842, "200 K": 1.07, "250 K": 1.24, "300 K": 1.36, "400 K": 1.52, "500 K": 1.61, "600 K": 1.66}}, "dielectric_response": {"method": "Perturbation theory in r²SCAN+rVV10 by our DFT code, on a shifted 2×2×2 mesh, with the ions' part from the harmonic modes at Γ. One soft mode can dominate that part in a cell.", "known_error": "These weren't themselves checked against measurements. In 356 oxide cells both constants were a median 2% above those of a method in VASP, whose static constant erred by about 25% against measured oxides. That one was 1.6 to 1.8 times too high for five of nine films with much La or Zr, and only 0.4 to 0.6 of the four highest measured constants, those of Nb₂O₅, SrTa₂O₆, LaLuO₃ and a bismuth borate.", "electronic_dielectric_constant": 3.95, "static_dielectric_constant": 12.7, "mean_born_charges_e": {"Al": 2.69, "N": -2.49, "O": -2.17, "Sc": 3.45, "Si": 3.14}}, "run_times": ["r²SCAN+rVV10 relaxation, perturbation theory with a field and Allen–Feldman sums in our DFT code (97 atoms): 366 s on 16 vCPUs (AMD EPYC)."]}